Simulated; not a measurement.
{"formula": "Ba2Ti4O9F2", "space_group": "C2/m", "property": "point defect", "of": {"defect": "F on O's site", "site": ["O", "4i", 0.1194, 0, 0.35]}, "method": {"name": "HSE06 supercell at one k-point, with the atoms held where r²SCAN left them after a search in PBEsol, and corrected for its size", "program": "VASP 6.6.1, with our DFT code for the band gap and the permittivities, and pydefect 0.10.1 for the correction"}, "notes": ["Only the nearest neighbours are listed, so longer bonds may be left out.", "In such a compound of Ti, HSE06's gap may be too wide as well as too narrow, and the levels' depths err with it.", "The remaining notes are on the crystal's structure and ground state.", "The gap in r²SCAN is typically 20 to 30% too narrow, by our tests."], "caution": "Some of these results are doubtful; see the notes after them.", "structure": {"cell": {"a": 14.779, "b": 3.906, "c": 10.372, "beta": 133.64}, "sites": [["Ba", "4i", 0.4267, 0, 0.1461], ["Ti", "4i", 0.1182, 0, 0.5467], ["Ti", "4i", 0.1665, 0, 0.2333], ["O", "2a", 0, 0, 0], ["O", "4i", 0.0618, 0, 0.6602], ["O", "4i", 0.1194, 0, 0.35], ["O", "4i", 0.3045, 0, 0.7565], ["O", "4i", 0.3536, 0, 0.4359], ["F", "4i", 0.2154, 0, 0.0759]], "relaxed_in": "r²SCAN", "starting_structure": "a guess, made by putting other elements into another crystal's structure, and relaxing or resizing it with learned potentials"}, "values": {"host_band_gap_eV": 4.11, "stable_charges": [1, 0], "further_charges_may_be_stable": true, "transition_levels": [{"charges": "+1/0", "above_valence_band_eV": 3.59, "below_conduction_band_eV": 0.52}]}, "ground_state": {"method": "r²SCAN", "program": "our DFT code", "energy_above_hull_meV_per_atom": 2, "magnetic_order": "none"}, "notes_on_the_results": {"notes": ["Charges from +1 to −1 were calculated, in a supercell of 85 atoms whose images lie 10.4 Å apart. There, at one mean-value k-point, away from Γ, VASP relaxed twelve defect structures with PBEsol, and then, with r²SCAN, the best at each charge that the defect held. A relaxation stops, often at its first step in the second functional, once it is predicted to gain under 4 meV more in the first or 8 meV in the second, and that gain is counted. One that runs out of steps may have up to 50 meV left. The size correction (after Kumagai and Oba) uses a static permittivity of 23 to 61 by axis. Of three sites it is on the one that is lowest at a charge of +1, by 0.05 and 0.17 eV in PBEsol. Its other charges were started only there, and on another site its levels may differ. Of the five sites that O has, only three were calculated.", "VASP then ran HSE06 on two of the defect's structures and on the perfect cell, with the atoms held. Those are the states that were stable in r²SCAN or might become so, and the hybrid hasn't tested any other charge. The valence-band top is the perfect cell's highest level, moved by r²SCAN's step from its k-point to the true top, and the gap of 4.1 eV is HSE06's by our DFT code.", "As the Fermi level rises through the gap, the defect's charge goes from +1 to 0. (+1/0) lies 3.59 eV above the valence-band top and 0.52 eV below the conduction-band bottom. No negative state was found to be stable in the gap (but no starting structure put a second electron into the first one's distortion).", "Counting from the valence-band top, the study from r²SCAN's energies, in the same gap, has (+1/0) at 3.54 eV. That study's energy at a charge of 0 isn't plain r²SCAN's, whose self-interaction tends to spread a carrier. The trapped electron's energy is taken from its orbital, as calculated in the same structure without that carrier.", "At a charge of +1, it has 2 Ti at 1.96 to 2.21 Å and 2 Ba at 2.86 Å, where O had 2 Ti at 1.76 to 2.05 Å and 2 Ba at 2.84 Å. At a charge of 0, with one unpaired electron and 88% of the atoms' spin on one Ti, it has 2 Ti at 2.02 to 2.14 Å and 2 Ba at 2.82 Å, where O had 2 Ti at 1.76 to 2.05 Å and 2 Ba at 2.84 Å.", "With self-interaction taken out, the study in r²SCAN traps an electron 0.58 eV from the conduction-band bottom, at a charge of 0. Methods can differ by half an eV or more on such a carrier, even on one structure.", "At a charge of −1 the extra electrons spread widely from each of the search's usual starting structures that settled in PBEsol, whose conduction band lies too low. A DX centre isn't ruled out."], "on_the_method": {"known_error": "This sort of defect wasn't checked systematically, but donors' levels deeper than 0.1 eV were 0.3 eV from measured ones on average, and anion vacancies' 0.5 eV."}}, "run_times": {"this_property": ["Our DFT code, r²SCAN single point (17 atoms, 48 k-points): 12 s on 4 vCPUs (Intel Xeon).", "Our DFT code, HSE06 single point with band energies (17 atoms, 60 k-points, bands at 6 k-points): 3.1 min on 16 vCPUs (Intel Xeon).", "Our DFT code, r²SCAN single point with band energies (17 atoms, 81 k-points, bands at 4 k-points): 19 s on 4 vCPUs (AMD EPYC).", "Our DFT code, r²SCAN DFPT Γ-point phonons, permittivity and Born charges with their ground state (17 atoms, 48 k-points, further k-points of its own for the field's response): 38 s on 16 vCPUs (Intel Xeon).", "pydefect, finite-size charge corrections, 18 runs: 2 to 4 s each on 4 vCPUs, summing to 52 s.", "Its runs, timed or not, include those on the perfect crystal, and the semilocal search for the defect's structures."]}}